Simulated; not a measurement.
{"formula": "SiNCl", "space_group": "Pca2_1", "property": "band gap under pressure", "method": {"name": "r²SCAN+rVV10, from cells of slightly less and more volume with the shape and atoms relaxed, at 0 K", "program": "dft", "known_error": "In our tests of r²SCAN on nine mostly stiff crystals without moments, the gap's dE/d ln V was on average 1.0 eV from the measured one and its dE/dP 7 meV per GPa, though a soft crystal's error per GPa can be many times that."}, "notes": ["Its molecules, chains or layers are only weakly bound to one another, so the modulus, and any slope per GPa, is rough.", "The remaining notes are on the crystal's structure and ground state.", "The gap in r²SCAN+rVV10 is typically 20 to 30% too narrow, by our tests."], "caution": "Some of these results are doubtful; see the notes after them.", "structure": {"cell": {"a": 5.461, "b": 7.861, "c": 4.856}, "sites": [["Si", "4a", 0.0957, 0.0847, 0], ["N", "4a", 0.1263, 0.04, 0.3456], ["Cl", "4a", 0.007, 0.3328, 0.9377]], "relaxed_in": "r²SCAN+rVV10", "starting_structure": "a calculated one from the Alexandria database"}, "values": {"gap_slope_with_pressure_meV_per_GPa": -67.5, "gap_slope_with_log_volume_eV": 1.84, "least_direct_gap_slope_with_log_volume_eV": null, "hydrostatic_bulk_modulus_GPa": 27.2}, "ground_state": {"method": "r²SCAN+rVV10", "program": "dft", "energy_above_hull_meV_per_atom": 0, "band_gap_eV": 6.06, "magnetic_order": "none"}, "notes_on_the_results": {"notes": ["With 2% less and more volume (steps of 0.02 in ln V), and the shape and atoms relaxed, the pressure changes by +0.63 and −0.46 GPa, which is a bulk modulus of 27.2 GPa. Each 1% of volume changes a by 0.12%, b by 0.79% and c by 0.08%.", "The r²SCAN+rVV10 gap changes by −39 meV when squeezed and by +34 meV when stretched, so dE/d ln V is 1.84 eV and dE/dP is −67.5 meV per GPa.", "The least direct gap changes by +16 meV when squeezed and by −44 meV when stretched. Those make no single slope. The squeezed side alone gives a dE/d ln V of −0.80 eV and the stretched side −2.20, and neither counts as a result."]}, "run_times": {"this_property": ["r²SCAN+rVV10 relaxation in a fixed cell, 6 runs (12 atoms, 180 k-points): from 9 s (1 step) to 25 s (5 steps) on 16 vCPUs (Intel Xeon), summing to 1.7 min.", "r²SCAN+rVV10 single point with band energies, 3 runs (12 atoms, 48 k-points): from 7 s (bands at 54 k-points) to 11 s (bands at 55 k-points) on 16 vCPUs (Intel Xeon), summing to 25 s.", "Together these used 34 vCPU-minutes."]}}